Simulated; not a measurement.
{"series": "Knocking Mo, kicked with any ligands of its own, off bare Mo(100), along the normal, after a modification (added S)", "what_changes": "the coverage, and with it the site", "about": "These values are gathered from the members' own records, and the series may have further members that aren't given here. A pair of members is compared in the methods that have both. The methods disagree on it if two put it in opposite orders, each by more than any stated margin, and it's otherwise too close to tell if one is within that margin. Signs are counted likewise. A percentage is null where the mean size is within the margin. Agreement between methods doesn't show that they're right.", "quantities": [{"quantity": "the least kick that takes it off, in eV", "methods_and_checks": ["Molecular dynamics in r²SCAN in VASP, on few k-points, with each threshold found to within 3%. Where surfaces are compared, each has one site, chosen for its few bonds to the host, and beside a foreign atom if any is. It needn't be the easiest site. A group's atoms all get the same velocity, and the threshold for a recoil of just one of them could be quite different. A sample was searched again in other functionals. Three thresholds in r²SCAN were checked against electron-beam damage. A threshold's largest part is the energy to free an atom, which was checked by 24 elements' cohesive energies, without zero-point or spin–orbit terms. In r²SCAN those are a mean of 0.36 eV (6%) off, and the differences between elements 0.51 eV (25%), of which 94% have the right sign. The three thresholds meet the marks that were set beforehand, but those differences miss theirs, of 20%, so a comparison between elemental solids is rough."], "members": [{"member": "none: Mo from atom 48, with 9 bonds to Mo", "r²SCAN": 6.59}, {"member": "1 in the cell, or 1.3 per nm²: Mo from atom 53, with 10 bonds to Mo and S", "note": "It probably has to squeeze past another atom. Its own record lists doubts.", "r²SCAN": 7.29}, {"member": "2 in the cell, or 2.5 per nm²: Mo from atom 32, with 10 bonds to Mo and S", "r²SCAN": 6.86}, {"member": "4 in the cell, or 5.1 per nm²: Mo from atom 32, with 11 bonds to Mo and S", "r²SCAN": 7.38}, {"member": "6 in the cell, or 7.6 per nm²: Mo from atom 49, with 13 bonds to Mo and S", "note": "It probably has to squeeze past another atom.", "r²SCAN": 8.21}, {"member": "8 in the cell, or 10.1 per nm²: Mo from atom 24, with 13 bonds to Mo and S", "note": "It probably has to squeeze past another atom.", "r²SCAN": 10.8}]}, {"quantity": "the frozen removal energy, in eV", "methods_and_checks": ["In VASP, on few k-points. The energy to take the kicked atoms far away with every atom frozen, theirs and the slab's, as single points on the r²SCAN structure. The slab and the free atoms are each neutral, and each the lowest that a few starting spins led to. The other methods start from r²SCAN's electronic states, and only rVV10 has long-range dispersion. Nothing relaxes, so it's more than a desorption energy. It can't be measured."], "members": [{"member": "none: Mo from atom 48, with 9 bonds to Mo", "r²SCAN": 6.38, "r²SCAN+rVV10": 6.76, "PBEsol": 7.97, "RPBE": 6.24}, {"member": "1 in the cell, or 1.3 per nm²: Mo from atom 53, with 10 bonds to Mo and S", "note": "Its own record lists doubts.", "r²SCAN": 6.6, "r²SCAN+rVV10": 6.99, "PBEsol": 8.27, "RPBE": 6.42}, {"member": "2 in the cell, or 2.5 per nm²: Mo from atom 32, with 10 bonds to Mo and S", "r²SCAN": 6.57, "r²SCAN+rVV10": 6.97, "PBEsol": 8.27, "RPBE": 6.44}, {"member": "4 in the cell, or 5.1 per nm²: Mo from atom 32, with 11 bonds to Mo and S", "r²SCAN": 6.43, "r²SCAN+rVV10": 6.84, "PBEsol": 8.18, "RPBE": 6.24}, {"member": "6 in the cell, or 7.6 per nm²: Mo from atom 49, with 13 bonds to Mo and S", "r²SCAN": 6.79, "r²SCAN+rVV10": 7.2, "PBEsol": 8.67, "RPBE": 6.62}, {"member": "8 in the cell, or 10.1 per nm²: Mo from atom 24, with 13 bonds to Mo and S", "r²SCAN": 7.3, "r²SCAN+rVV10": 7.72, "PBEsol": 9.06, "RPBE": 6.96}], "agreement": {"margin": 0.1, "all methods": {"on_each_member's_sign": {"agree": 6, "disagree": 0}, "on_each_pair's_order": {"agree": 11, "disagree": 0, "too_close_to_tell": 4}}, "r²SCAN+rVV10 against r²SCAN": {"on_each_member's_sign": {"agree": 6, "disagree": 0}, "on_each_pair's_order": {"agree": 13, "disagree": 0, "too_close_to_tell": 2}, "mean_difference": 0.402, "mean_absolute_difference_as_percent_of_the_mean_size": 6.0, "mean_absolute_difference_in_changes_between_members_as_percent_of_their_mean_size": 4.7}, "PBEsol against r²SCAN": {"on_each_member's_sign": {"agree": 6, "disagree": 0}, "on_each_pair's_order": {"agree": 11, "disagree": 0, "too_close_to_tell": 4}, "mean_difference": 1.72, "mean_absolute_difference_as_percent_of_the_mean_size": 25.8, "mean_absolute_difference_in_changes_between_members_as_percent_of_their_mean_size": 31.0}, "RPBE against r²SCAN": {"on_each_member's_sign": {"agree": 6, "disagree": 0}, "on_each_pair's_order": {"agree": 13, "disagree": 0, "too_close_to_tell": 2}, "mean_difference": -0.192, "mean_absolute_difference_as_percent_of_the_mean_size": 2.9, "mean_absolute_difference_in_changes_between_members_as_percent_of_their_mean_size": 21.2}}}]}